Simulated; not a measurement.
{"formula": "KTlPb2Cl6", "space_group": "R3", "property": "refractive index and optical absorption", "method": {"name": "r²SCAN with spin–orbit coupling, by independent particles, with the shift that would give HSE06's gap without the coupling, and without excitons, local fields or phonons", "program": "dft", "known_error": "In our tests it missed 15 measured gaps of compounds of Tl, Pb or Bi by 0.4 eV on average, mostly too low, and eight refractive indices were 4% too high."}, "notes": ["Each transition is smeared by 0.1 eV, which limits how well an onset is placed.", "If this is a halide perovskite, its gap with the coupling is far too narrow: in our tests by 0.5 eV with germanium, and in static cubic cells by 1.1 to 2.1 with tin and 1.5 with lead.", "The remaining notes are on the crystal's structure and ground state.", "Without spin–orbit coupling, the gap in r²SCAN+rVV10 of a halide of Tl or Pb is typically about 10% too narrow.", "With spin–orbit coupling a gap in r²SCAN+rVV10 is usually too narrow, so it needn't be nearer the real one than the gap without."], "values": {"refractive_index_at_long_wavelengths": 1.98, "electronic_permittivity": 3.92, "refractive_index_at_589_nm": 2.07, "refractive_index_at_589_nm_by_polarisation": {"across c": 2.09, "along c": 2.04}, "birefringence_at_long_wavelengths": 0.047, "birefringence_at_589_nm": 0.056, "abbe_number": 13, "onset_of_direct_absorption_at_1_per_μm_eV": 3.04, "onset_above_band_gap_eV": 0.01, "onset_of_direct_absorption_at_10_per_μm_eV": 3.71, "direct_absorption_at_589_nm_per_μm": 0, "efficiency_of_an_ideal_solar_cell_0.5_μm_thick_by_direct_absorption_percent": 3.9}, "structure": {"cell": {"a": 7.827, "c": 18.131}, "sites": [["K", "3a", 0, 0, 0], ["Tl", "3a", 0, 0, 0.4941], ["Pb", "3a", 0, 0, 0.2278], ["Pb", "3a", 0, 0, 0.7244], ["Cl", "9b", 0.0693, 0.3733, 0.2921], ["Cl", "9b", 0.0818, 0.7157, 0.7963]], "relaxed_in": "r²SCAN+rVV10", "starting_structure": "a calculated one from the Alexandria database"}, "ground_state": {"method": "r²SCAN+rVV10", "program": "dft", "energy_above_hull_meV_per_atom": 56, "magnetic_order": "none"}, "notes_on_the_results": {"notes": ["Every transition is moved up by 0.42 eV, which without the coupling would make the least direct gap 4.21 eV, as in HSE06. The coupling narrows r²SCAN's least direct gap by 1.18 eV, to 2.61 eV, which the shift makes 3.03 eV. It narrows r²SCAN's band gap by 1.10 eV, and the same change turns the 4.13 eV in HSE06 into 3.02 eV.", "The polarisations' onsets lie close together: their spread, from where one reaches 1 per μm to where all do, is 0.03 eV.", "Up to 10 eV, the mean ε₂, smoothed by 0.1 eV, has peaks of 4.9 at 5.2 eV and 4.4 at 7.0 eV.", "Sunlight (AM1.5G) offers 1.7 mA/cm² above the band gap of 3.02 eV, of which a film 500 nm thick on a mirror, with no reflection at its front, absorbs 1.6. With only the radiative loss of a perfect absorber with that gap, a film's efficiency would be 3.9%.", "Without the coupling, by the same functional and shift, absorption would reach 1 per μm at 4.21 eV, which is 0.08 eV above its band gap of 4.13 eV; the index at 589 nm would be 2.01; the Abbe number would be 18.7; a film's efficiency would be 0.0%."]}, "run_times": {"this_property": ["r²SCAN single point, 2 runs (10 atoms): 7 s (3×3×3 k-mesh) and 11 s (5×5×5 k-mesh) on 4 vCPUs (Intel Xeon).", "r²SCAN single point with band energies, 4 runs (10 atoms, 3×3×3 k-mesh): from 10 s (bands at 15 k-points) to 15 s (bands at 47 k-points) on 4 vCPUs (Intel Xeon), summing to 52 s.", "HSE06 single point with band energies (10 atoms, 16 k-points, bands at 5 k-points): 22 s on 16 vCPUs (Intel Xeon).", "r²SCAN+SOC single point with band energies (10 atoms, 3×3×3 k-mesh, with a search for the band edges over many further k-points): 8 s on 16 vCPUs (AMD EPYC).", "r²SCAN+SOC single point with independent-particle optics (10 atoms, 4×4×4 k-mesh, 12×12×12 k-mesh for the optics, 204 bands): 4.9 min on 16 vCPUs (AMD EPYC).", "r²SCAN single point with independent-particle optics (10 atoms, 4×4×4 k-mesh, 12×12×12 k-mesh for the optics, 102 bands): 61 s on 16 vCPUs (AMD EPYC).", "r²SCAN single point with independent-particle optics (10 atoms, 4×4×4 k-mesh, 102 bands, k·p interpolation between the k-points): 34 s on 4 vCPUs (AMD EPYC).", "Together these used 1.8 vCPU-hours."]}}